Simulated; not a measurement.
{"material": "amorphous SiO₂/largely crystalline HfO₂ with an oxide layer of Sr, at 3.6×10¹⁴ cations/cm²", "family": "thinner and thicker dipole layers between amorphous silica and largely crystalline hafnia", "design": {"dopant": "Sr", "codopant": null, "share": 50, "cations": 4}, "added_cations_1e14_per_cm2": {"Sr": 3.63}, "method": "Learned potentials made this structure. NEP89 quenched the two films, and PET-MAD relaxed them, and then, with every mass set to 25 u, melted the middle of the stack at 5000 K, held it at 3200 K for 4.5 ps, cooled it to 1400 K in 9 ps and then to 100 K, and relaxed it. r²SCAN at 500 eV (PAW, Γ point, dipole correction) then relaxed it for up to 12 steps, towards 0.12 eV/Å. Atoms tagged 0 stayed where the potentials put them, and those tagged 2 moved as one body. The undoped stacks' and crystalline oxides' values were calculated beforehand in the DFT code, with the same PAW files. A threshold shift is the vacuum step of a blank, which is the same stack with a layer of HfO₂, less this stack's. The blank's layer has as many cations as this one. What HSE06 adds to the blank is taken from a blank with eight. No cell was tested for whether bonds still join the silica to the hafnia.", "check_against_measurements": "At this dose the method failed its check. With La, Al and Y, mean shifts from the blank were 0.165 V off, where predicting no shift gives 0.166, though the three came out in the measured order. From the stack with no layer, which wasn't the check's zero, they were 0.05 V off. The measured values were interpolated or scaled from other doses, and the other elements and quantities are unchecked at this one. Measured with Sr alone, in other stacks: the most negative of five caps of unknown dose (Kirsch et al., Applied Physics Letters, 2008), whose shifts were 0.25 to 0.6 V in size (Sivasubramani et al., VLSI Symposium 2007).", "limits": "There is no silicon channel, gate metal or fixed charge, and the layer was put at the interface by hand. The potentials have no explicit long-range electrostatics. PET-MAD's energies favour large dipoles more than r²SCAN's do, so it probably exaggerates differences between layers. The slab's free faces can set its gap. The melt's height is fixed by an assumed volume for each oxide, which the added thickness mostly repeats.", "note": "This is one small glass. Its step scatters from glass to glass by 0.6 to 1.2 V, depending on the layer, so only the mean of many is a prediction. A state's shares are as the DFT code divides it among the atoms, and another division would give other shares.", "zero_of_the_shifts": "The blank only adds HfO₂ to HfO₂, which should shift nothing, yet its vacuum step lies 0.21 ± 0.05 V from that of the stack with no layer, for an unknown cause. So the zero of these shifts is unsure by about that much, and those from the blank were mostly more negative than the measured ones.", "threshold_shift_of_all_cells_V": {"mean": -0.639, "standard_error": 0.076, "cells": 128, "mean_from_the_stack_with_no_layer": -0.425}, "r2SCAN": {"vacuum_step_hafnia_less_silica_eV": -1.867, "slab_gap_eV": 3.66, "highest_filled_state_shares": {"O": 0.94, "Si": 0.05, "Hf": 0.0, "Sr": 0.01}, "lowest_empty_state_shares": {"O": 0.39, "Si": 0.0, "Hf": 0.6, "Sr": 0.0}, "threshold_shift_V": 0.325, "largest_force_left_eV_per_angstrom": 0.103, "dopants": {"Sr": {"effective_coordination_number": 5.12, "oxygen_bond_angstrom": 2.514, "share_of_its_oxygens_on_Si": 0.76, "share_of_its_oxygens_on_Hf": 0.41}}, "Si_O_Si_bridges": 43, "oxygens_on_one_Si": 10, "O_O_bonds": 0}, "structure_from_the_learned_potentials": {"cell_angstrom": [10.5, 10.5, 28.0], "elements": "O Si Si Si O O O Si O O O O O O O Si O O Si Si O O Si O O Si O O Si O Si O Si O Si O O O Si O O O O O Si Si O O O Si O O O O Si O O Si O O O O O Si O Si O Si Si Si O O O O O Hf O Hf O O Hf Hf Hf Hf Hf O O O Hf O O O O Hf O Hf O O O O O O O O O O O O O Hf O Hf Hf O Hf Hf O O O O Hf Hf O O O Hf O O Hf O Hf Hf Hf O O O Hf O O O O Hf O O Sr O Sr O O Sr Sr O", "tags": "11101010011010101100010010001110100001111110111101101010100001010011101011112111111121212122222122121222122212212221111121112221112222112212212111111111", "positions_angstrom": [[0.747, 7.667, 13.416], [6.148, 9.079, 10.444], [1.663, 6.876, 12.424], [6.634, 8.382, 7.534], [5.937, 0.899, 12.653], [3.826, 2.789, 8.849], [7.244, 9.4, 11.611], [9.465, 2.589, 8.302], [0.504, 2.255, 7.838], [7.731, 6.206, 15.256], [1.829, 5.309, 12.937], [0.215, 10.23, 7.795], [5.379, 7.724, 10.903], [9.564, 5.928, 6.114], [5.122, 10.342, 10.407], [0.152, 10.073, 6.16], [1.841, 8.731, 9.574], [6.311, 2.254, 10.232], [8.408, 1.641, 5.865], [4.251, 2.934, 7.309], [5.741, 6.997, 7.536], [5.187, 8.987, 13.226], [5.97, 5.375, 7.457], [7.142, 5.053, 6.393], [7.778, 4.094, 11.153], [5.689, 0.572, 6.127], [8.088, 7.968, 6.991], [10.138, 7.206, 8.425], [9.048, 3.002, 11.366], [10.341, 3.934, 11.862], [6.421, 3.915, 10.277], [8.391, 1.663, 7.5], [3.702, 3.269, 10.397], [6.766, 9.087, 8.976], [2.854, 0.858, 6.173], [1.548, 0.157, 5.501], [4.211, 0.313, 5.457], [1.228, 0.812, 10.007], [0.486, 7.767, 9.755], [3.154, 0.238, 16.959], [4.913, 4.294, 10.843], [10.113, 8.005, 17.003], [2.252, 3.863, 10.721], [4.683, 4.481, 7.01], [1.248, 9.83, 10.688], [4.873, 7.555, 12.457], [5.822, 6.406, 13.158], [9.326, 2.406, 9.878], [3.076, 2.492, 6.248], [6.44, 2.767, 15.31], [1.003, 6.684, 10.875], [6.43, 4.784, 8.893], [10.249, 9.008, 10.629], [9.149, 4.119, 7.905], [6.355, 5.747, 14.561], [2.651, 0.53, 7.783], [3.288, 7.284, 12.449], [9.586, 7.378, 6.891], [9.504, 0.503, 5.466], [8.792, 3.213, 5.466], [6.974, 1.133, 5.276], [3.956, 1.952, 11.349], [6.045, 9.573, 6.621], [5.416, 1.242, 11.144], [5.433, 1.809, 7.164], [8.686, 4.574, 6.411], [1.702, 10.017, 12.175], [6.591, 9.91, 13.067], [1.448, 3.929, 12.138], [1.196, 0.878, 8.417], [8.926, 1.877, 12.468], [10.424, 8.464, 5.994], [8.266, 2.718, 18.968], [3.012, 2.795, 17.006], [1.299, 2.735, 18.999], [8.436, 6.81, 17.085], [10.06, 1.301, 20.908], [2.957, 4.062, 18.57], [2.974, 7.993, 17.092], [2.857, 5.476, 16.965], [4.729, 1.425, 17.348], [10.071, 4.071, 18.512], [10.023, 9.345, 18.58], [6.55, 9.333, 18.589], [6.56, 5.08, 22.297], [1.267, 5.251, 18.915], [4.811, 9.032, 22.662], [4.778, 2.689, 19.035], [4.811, 7.664, 21.191], [6.355, 4.093, 14.351], [3.055, 3.83, 20.711], [6.559, 6.548, 20.902], [10.063, 3.83, 20.714], [10.059, 5.079, 22.3], [3.057, 1.301, 20.906], [8.368, 1.373, 17.333], [4.807, 3.783, 22.662], [1.312, 9.029, 22.663], [9.935, 0.213, 17.018], [10.058, 6.549, 20.907], [4.793, 10.457, 18.852], [1.312, 3.782, 22.674], [1.309, 0.972, 22.724], [8.309, 0.975, 22.722], [8.287, 10.439, 18.881], [8.306, 6.227, 22.721], [6.566, 3.828, 20.714], [4.81, 0.973, 22.716], [4.754, 7.957, 19.065], [4.81, 2.414, 21.19], [6.567, 9.077, 20.708], [1.298, 1.338, 17.097], [1.309, 7.664, 21.188], [1.308, 6.225, 22.721], [8.31, 7.666, 21.189], [1.259, 6.702, 17.477], [6.286, 3.178, 16.934], [5.088, 5.961, 15.557], [10.099, 2.744, 17.02], [1.276, 7.934, 19.074], [10.06, 10.326, 22.294], [3.05, 9.395, 18.593], [1.299, 10.44, 18.694], [8.08, 5.237, 18.339], [3.061, 6.55, 20.906], [6.562, 10.329, 22.293], [10.062, 9.078, 20.707], [8.369, 7.91, 18.974], [6.504, 4.074, 18.698], [10.163, 5.497, 16.973], [1.309, 2.416, 21.198], [8.312, 2.418, 21.195], [3.059, 10.325, 22.293], [8.315, 3.784, 22.672], [1.181, 1.143, 15.183], [6.5, 7.794, 17.176], [3.058, 5.078, 22.298], [6.563, 1.3, 20.903], [5.027, 1.954, 15.206], [4.811, 6.226, 22.724], [8.313, 9.032, 22.664], [4.617, 6.817, 17.32], [3.059, 9.077, 20.706], [6.537, 0.413, 17.15], [10.039, 2.77, 14.4], [4.866, 5.243, 18.574], [9.857, 9.568, 13.241], [7.656, 9.801, 14.191], [1.924, 2.868, 13.236], [3.388, 4.2, 14.858], [3.078, 0.695, 13.678], [7.89, 2.081, 15.376]]}, "structure_after_r2SCAN": {"cell_angstrom": [10.5, 10.5, 28.0], "elements": "O Si Si Si O O O Si O O O O O O O Si O O Si Si O O Si O O Si O O Si O Si O Si O Si O O O Si O O O O O Si Si O O O Si O O O O Si O O Si O O O O O Si O Si O Si Si Si O O O O O Hf O Hf O O Hf Hf Hf Hf Hf O O O Hf O O O O Hf O Hf O O O O O O O O O O O O O Hf O Hf Hf O Hf Hf O O O O Hf Hf O O O Hf O O Hf O Hf Hf Hf O O O Hf O O O O Hf O O Sr O Sr O O Sr Sr O", "tags": "11101010011010101100010010001110100001111110111101101010100001010011101011112111111121212122222122121222122212212221111121112221112222112212212111111111", "positions_angstrom": [[0.394, 7.598, 13.515], [5.984, 9.122, 10.378], [1.309, 6.895, 12.445], [6.634, 8.382, 7.534], [5.75, 0.898, 12.649], [3.826, 2.789, 8.849], [6.989, 9.328, 11.653], [9.465, 2.589, 8.302], [0.504, 2.255, 7.838], [7.014, 6.14, 15.115], [1.568, 5.308, 12.861], [0.215, 10.23, 7.795], [5.031, 7.851, 10.757], [9.564, 5.928, 6.114], [5.03, 10.434, 10.306], [0.152, 10.073, 6.16], [1.698, 8.725, 9.712], [6.189, 2.298, 10.276], [8.408, 1.641, 5.865], [4.251, 2.934, 7.309], [5.741, 6.997, 7.536], [4.822, 9.023, 13.139], [5.97, 5.375, 7.457], [7.142, 5.053, 6.393], [7.629, 4.139, 11.153], [5.689, 0.572, 6.127], [8.088, 7.968, 6.991], [10.138, 7.206, 8.425], [8.847, 3.001, 11.29], [10.114, 3.956, 11.77], [6.279, 3.949, 10.276], [8.391, 1.663, 7.5], [3.572, 3.305, 10.371], [6.766, 9.087, 8.976], [2.854, 0.858, 6.173], [1.548, 0.157, 5.501], [4.211, 0.313, 5.457], [1.182, 0.828, 10.009], [0.308, 7.812, 9.784], [2.372, 0.314, 16.73], [4.764, 4.362, 10.784], [9.302, 8.093, 16.779], [2.096, 3.876, 10.662], [4.683, 4.481, 7.01], [1.006, 9.87, 10.706], [4.464, 7.657, 12.282], [5.346, 6.442, 12.936], [9.226, 2.374, 9.854], [3.076, 2.492, 6.248], [5.69, 2.795, 15.105], [0.631, 6.71, 10.93], [6.43, 4.784, 8.893], [10.008, 9.088, 10.531], [9.149, 4.119, 7.905], [5.651, 5.764, 14.366], [2.651, 0.53, 7.783], [2.88, 7.417, 12.332], [9.586, 7.378, 6.891], [9.504, 0.503, 5.466], [8.792, 3.213, 5.466], [6.974, 1.133, 5.276], [3.807, 2.007, 11.343], [6.045, 9.573, 6.621], [5.258, 1.285, 11.147], [5.433, 1.809, 7.164], [8.686, 4.574, 6.411], [1.294, 10.02, 12.235], [6.27, 9.873, 13.071], [1.21, 3.926, 12.039], [1.196, 0.878, 8.417], [8.658, 1.878, 12.383], [10.424, 8.464, 5.994], [7.44, 2.804, 18.741], [2.223, 2.864, 16.815], [0.482, 2.835, 18.781], [7.637, 6.898, 16.884], [9.219, 1.403, 20.676], [2.148, 4.164, 18.35], [2.167, 8.089, 16.838], [2.073, 5.562, 16.749], [3.939, 1.503, 17.17], [9.253, 4.172, 18.292], [9.218, 9.423, 18.358], [5.745, 9.419, 18.356], [5.719, 5.182, 22.065], [0.457, 5.348, 18.676], [3.97, 9.134, 22.429], [3.97, 2.793, 18.821], [3.97, 7.766, 20.959], [5.545, 4.116, 14.152], [2.214, 3.931, 20.479], [5.719, 6.649, 20.67], [9.222, 3.931, 20.482], [9.218, 5.18, 22.068], [2.217, 1.402, 20.674], [7.586, 1.446, 17.119], [3.966, 3.884, 22.43], [0.471, 9.13, 22.431], [9.156, 0.298, 16.833], [9.218, 6.65, 20.674], [3.981, 10.55, 18.652], [0.471, 3.884, 22.442], [0.468, 1.073, 22.491], [7.469, 1.077, 22.49], [7.479, 10.523, 18.662], [7.465, 6.328, 22.488], [5.726, 3.929, 20.482], [3.97, 1.075, 22.483], [3.92, 8.043, 18.821], [3.969, 2.516, 20.958], [5.726, 9.179, 20.476], [0.503, 1.41, 16.916], [0.468, 7.765, 20.956], [0.468, 6.327, 22.489], [7.469, 7.767, 20.957], [0.456, 6.788, 17.223], [5.478, 3.257, 16.708], [4.363, 6.075, 15.311], [9.307, 2.828, 16.823], [0.458, 8.015, 18.832], [9.219, 10.427, 22.062], [2.247, 9.466, 18.358], [0.506, 10.522, 18.494], [7.277, 5.334, 18.152], [2.22, 6.651, 20.674], [5.721, 10.43, 22.061], [9.221, 9.18, 20.475], [7.544, 8.005, 18.758], [5.701, 4.17, 18.469], [9.351, 5.577, 16.759], [0.468, 2.518, 20.965], [7.471, 2.52, 20.963], [2.218, 10.427, 22.061], [7.474, 3.885, 22.44], [0.386, 1.193, 15.009], [5.698, 7.882, 16.952], [2.218, 5.179, 22.066], [5.722, 1.401, 20.671], [4.297, 1.956, 15.024], [3.97, 6.327, 22.492], [7.472, 9.134, 22.432], [3.812, 6.914, 17.062], [2.218, 9.179, 20.474], [5.737, 0.493, 16.944], [9.428, 2.971, 14.286], [4.075, 5.34, 18.315], [9.506, 9.611, 13.246], [7.275, 9.72, 14.25], [1.595, 2.844, 13.142], [2.8, 4.209, 14.756], [2.522, 0.679, 13.789], [7.161, 2.177, 15.176]]}, "run_times": ["melt and quench of 2 cells with the learned potential PET-MAD, 64 runs (152 atoms): 2,214 to 6,472 s each on 4 vCPUs (AMD EPYC, Intel Xeon).", "r²SCAN relaxation, 128 runs (152 atoms): 79 to 532 s each on 16 vCPUs (AMD EPYC, Intel Xeon).", "HSE06 single point, 4 runs (152 atoms): 392 to 471 s each on 16 vCPUs (AMD EPYC)."]}